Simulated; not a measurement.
{"formula": "CsCrP2Se7", "space_group": "C2", "property": "magnetic ground state among collinear orders", "method": {"name": "r²SCAN+rVV10", "program": "dft", "known_error": "On insulators without a U in our tests, it told rightly whether a magnet has a net moment or is an antiferromagnet in 124 of 135, missed measured ordered moments by 0.4 μB on average, and gave an order to 9 of 22 that really have none. Its competing phases and elements may have used any of our builds. Put on one zero, their energies agreed within 0.13 meV per atom in nine of ten, but about one magnetic run in fifty ended in another state."}, "notes": ["The moments are spins alone, and a site's is that within a sphere whose radius is about 0.4 of its atom's shortest bond.", "Without a U, the gap in r²SCAN+rVV10 of a compound with moments on an open d shell can be several times too narrow."], "caution": "Some of these results are doubtful; see the notes after them.", "values": {"magnetic_order": "antiferromagnetic", "kind_of_order_is_decided_in_this_method": true, "net_moment_μB_per_formula_unit": 0.0, "site_moments_μB": {"Cr": [2.85, -2.85]}, "list_of_orders": [{"order": "the ground state's order (spins opposed in all of the Cr–Cr pairs at 6.78 Å and all at 6.92 Å)", "energy_meV_per_magnetic_atom": -6.4}, {"order": "spins opposed in all of the Cr–Cr pairs at 6.78 Å and none at 6.92 Å", "energy_meV_per_magnetic_atom": -6.3}, {"order": "spins opposed in half of the Cr–Cr pairs at 6.78 Å and none at 6.92 Å", "energy_meV_per_magnetic_atom": -5.1}, {"order": "spins opposed in half of the Cr–Cr pairs at 6.78 Å and all at 6.92 Å", "energy_meV_per_magnetic_atom": -4.6}, {"order": "parallel spins", "energy_meV_per_magnetic_atom": 0}]}, "structure": {"cell": {"a": 9.108, "b": 10.057, "c": 6.92, "beta": 97.65}, "sites": [["Cs", "2a", 0, 0, 0], ["Cr", "2b", 0, 0.5835, 0.5], ["P", "4c", 0.2005, 0.2339, 0.5754], ["Se", "2b", 0, 0.0952, 0.5], ["Se", "4c", 0.1405, 0.4121, 0.7255], ["Se", "4c", 0.1551, 0.6077, 0.2233], ["Se", "4c", 0.1791, 0.7545, 0.6759]], "relaxed_in": "r²SCAN+rVV10", "starting_structure": "a calculated one from the Open Quantum Materials Database"}, "ground_state": {"method": "r²SCAN+rVV10", "program": "dft", "energy_above_hull_meV_per_atom": 0}, "notes_on_the_results": {"notes": ["By their coarse meshes of k-points, the list's energies can be several meV off.", "Spins are opposed in all of the Cr–Cr pairs at 6.78 Å and in all at 6.92 Å. With its spins parallel, the net moment is 3.00 μB per formula unit, which counts the spin outside the spheres too.", "This is the lowest state found from seven collinear starts. The list's distances and energies, per Cr, are from rougher runs with fewer k-points, on the structure relaxed from parallel spins. With the full k-points, and relaxed only where that promised a gain, this state lies 6.0 meV per Cr below parallel spins. Relaxing this order promised next to no gain, so its structure is the one to which the parallel start relaxed. The list leaves out further states, from +0.3 up."]}}